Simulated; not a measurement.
{"formula": "Ba3PtAs", "space_group": "P2_1/c", "property": "relaxed structure and formation energy", "method": {"name": "r²SCAN+rVV10", "program": "our DFT code", "known_error": "On compounds with a large volume per atom in our tests, it missed measured formation enthalpies by 0.06 eV per atom and volumes by 1.7% on average. Its competing phases and elements may have used any of our builds. Put on one zero, their energies agreed within 0.13 meV per atom in nine of ten, but about one magnetic run in fifty ended in another state."}, "notes": ["A learned potential took the relaxation's first steps, and DFT finished it. No distortion of lower symmetry was looked for, except any that an order of spins or orbitals brings, so the crystal may be unstable against one.", "The values with spin–orbit coupling rest on a further run, with no atom moved and the spins started along c. All the others leave it out. In our tests on six compounds, our DFT code and VASP differed by 0.01 eV per atom on average in the coupling's effect on the formation energy.", "The hull is built from a list of measured and predicted phases of these elements, in the same method. Most of those were relaxed by a learned potential and then loosely by DFT, which in a few left the potential's cell as it was.", "In our tests the cohesive energies of 22 transition metals missed by 0.4 eV per atom on average, and a compound carries its elements' errors in proportion.", "The states at the Fermi level are averaged over about 0.1 eV.", "A label such as Ba1 counts that element's sites, in the structure's order.", "The formation energy is relative to bcc Ba, fcc Pt and grey As.", "Our list of phases has no other structure of this formula, so none was compared."], "caution": "Some of these results are doubtful; see the notes after them.", "values": {"formation_energy_eV_per_atom": -1.008, "energy_above_hull_meV_per_atom": 43, "cohesive_energy_eV_per_atom": 4.18, "band_gap_eV": 0.0, "states_at_fermi_level_per_eV_per_atom": 0.43, "unenhanced_sommerfeld_coefficient_mJ_per_K2_per_mol_of_atoms": 1.02, "density_g_per_cm3": 6.39, "volume_Å3_per_atom": 35.43, "magnetic_order": "ferromagnetic", "kind_of_order_is_decided_in_this_method": false, "net_moment_μB_per_formula_unit": 0.65, "formation_energy_with_spin_orbit_eV_per_atom": -0.979, "band_gap_with_spin_orbit_eV": 0.0, "states_at_fermi_level_with_spin_orbit_per_eV_per_atom": 0.48, "dimensions_of_bonding": 3, "is_polar": false, "nearest_neighbours_Å": {"Ba–Pt": 3.15, "Ba–As": 3.26}, "neighbours": {"Ba1": "4 Pt at 3.15 to 3.42 Å, 1 As at 3.33 Å and 6 Ba at 3.83 to 4.30 Å", "Ba2": "2 Pt at 3.24 and 3.41 Å, 3 As (1 at 3.26, 1 at 3.29 and 1 at 3.38 Å) and 5 Ba at 3.74 to 4.14 Å", "Ba3": "1 Pt at 3.17 Å, 4 As at 3.35 to 3.63 Å and 2 Ba at 3.74 and 3.84 Å", "Pt": "7 Ba at 3.15 to 3.42 Å and 1 Pt at 3.26 Å", "As": "8 Ba at 3.26 to 3.63 Å"}, "lowest_mixture_of_other_formulas": [{"formula": "Ba20As13", "space_group": "Fdd2", "share_of_atoms": 0.508, "formation_energy_eV_per_atom": -1.345, "structure_is_from": "the Materials Project"}, {"formula": "Ba3Pt2", "space_group": "R-3", "share_of_atoms": 0.462, "formation_energy_eV_per_atom": -0.743, "structure_is_by_analogy": true}, {"formula": "BaPt", "space_group": "P6_3/mmc", "share_of_atoms": 0.031, "formation_energy_eV_per_atom": -0.852, "structure_is_from": "the Materials Project"}], "energy_above_that_mixture_meV_per_atom": 43}, "structure": {"cell": {"a": 9.461, "b": 8.46, "c": 8.965, "beta": 99.06}, "sites": [["Ba", "4e", 0.0644, 0.0052, 0.2132], ["Ba", "4e", 0.2849, 0.128, 0.5908], ["Ba", "4e", 0.3679, 0.7025, 0.4829], ["Pt", "4e", 0.055, 0.6827, 0.0143], ["As", "4e", 0.4179, 0.0564, 0.269]], "relaxed_in": "r²SCAN+rVV10", "before_relaxation": {"source": "a calculated one from the Alexandria database", "space_group": "P2_1/c", "cell": {"a": 9.594, "b": 8.607, "c": 9.166, "beta": 99.39}, "sites": [["Ba", "4e", 0.0642, 0.0024, 0.214], ["Ba", "4e", 0.2867, 0.1283, 0.5901], ["Ba", "4e", 0.366, 0.7002, 0.4878], ["Pt", "4e", 0.054, 0.6815, 0.014], ["As", "4e", 0.4179, 0.059, 0.2696]]}}, "notes_on_the_results": {"notes": ["Through its 1 As, Ba1 shares corners with 7 Ba (Ba–As–Ba 70 to 141°). Through its 3 As, Ba2 shares a face with 1 Ba, edges with 3 Ba, and corners with 12 Ba (Ba–As–Ba 70 to 150°). Through its 4 As, Ba3 shares a face with 1 Ba, edges with 6 Ba, and corners with 13 Ba (Ba–As–Ba 76 to 152°). That count leaves out Pt.", "The magnetic order is undecided, since a rougher run with opposed spins, which are slight within the atomic spheres, ended near or below parallel spins and wasn't followed up. DFT often gives a metal weak moments that the real one lacks, so this one's may not be real."]}, "run_times": {"relaxation_and_ground_state": ["The learned potential PET-MAD, first guess at the structure, which DFT may not use (20 atoms): 11 s on 4 vCPUs (Intel Xeon).", "Our DFT code, r²SCAN+rVV10 single point, 11 runs (20 atoms): from 19 s (18 k-points, spin-polarised) to 3.0 min (72 k-points, spin-polarised, light settings) on 16 vCPUs (Intel Xeon), summing to 11 min.", "Our DFT code, r²SCAN+rVV10 relaxation, 4 runs (20 atoms): from 46 s (126 k-points, 2 steps) to 2.1 min (60 k-points, spin-polarised, 7 steps) on 16 vCPUs (Intel Xeon), summing to 5.3 min.", "Our DFT code, r²SCAN+rVV10 single point with band energies (20 atoms, 126 k-points, bands at 117 k-points, spin-polarised): 2.9 min on 16 vCPUs (Intel Xeon).", "Our DFT code, r²SCAN+rVV10 single point with density of states (20 atoms, 30 k-points, 240-point k-mesh for the density of states, spin-polarised): 1.7 min on 16 vCPUs (Intel Xeon).", "Our DFT code, r²SCAN+rVV10+SOC single point with density of states (20 atoms, 30 k-points, 240-point k-mesh for the density of states): 3.6 min on 16 vCPUs (Intel Xeon).", "Together these used 6.5 vCPU-hours."]}}